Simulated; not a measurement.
{"formula": "Sm3Tl5", "space_group": "Cmcm", "property": "surface energy and work function", "of": {"face": "(1 1 1)", "termination": "Tl, with Tl at 0.12 Å and Sm at 0.28 Å beneath it as cut"}, "method": {"name": "r²SCAN on a slab", "program": "our DFT code", "known_error": "In our r²SCAN tests, work functions were 0.2 eV too low on average and up to 0.7 (37 faces of 16 crystals), and five elements' mean surface energies within 21% of measurement; compounds' are untested."}, "notes": ["The surface stress is rough: in our test on one face of a metal, it went from 0.8 to 1.9 N/m with the mesh and the thickness.", "The cut breaks 17.3 Sm–Tl (3.24 to 3.58 Å) and 11.1 Tl–Tl (3.13 to 3.31 Å) bonds per nm², for the two new faces together.", "The slab is bare and stoichiometric. A learned potential (PET-OMat) chose its cut and starting positions, from which r²SCAN relaxed it. A reconstruction may have been missed, and no other thickness was tried.", "The values leave out spin–orbit coupling.", "The remaining notes are on the crystal's structure and ground state.", "Sm is calculated as trivalent, with its 4f electrons held in the core, so their moment and levels are left out. Its PAW file is pslibrary's, regenerated with an added f projector that was set by agreement with VASP.", "The ground state's values with spin–orbit coupling are our DFT code's without it, plus the changes that VASP finds in r²SCAN, since our DFT code can't add it with our PAW files that hold 4f electrons in the core."], "structure": {"cell": {"a": 10.158, "b": 8.235, "c": 10.56}, "sites": [["Sm", "4c", 0, 0.1233, 0.25], ["Sm", "8e", 0.2965, 0, 0], ["Tl", "4c", 0, 0.5076, 0.25], ["Tl", "8f", 0, 0.1938, 0.5413], ["Tl", "8g", 0.2179, 0.7931, 0.25]], "relaxed_in": "r²SCAN", "starting_structure": "a calculated one from the Materials Project", "slab": {"atoms": 32, "thickness_A": 10.9, "surface_cell": {"a": 6.54, "b": 12.42, "gamma": 83.7}}}, "values": {"surface_energy_J_per_m2": 0.79, "work_function_eV": 3.86, "tensile_surface_stress_averaged_over_directions_N_per_m": 1.1, "outer_atoms_move_out_from_slab_middle_A": {"Tl": -0.14}}, "ground_state": {"method": "r²SCAN", "program": "our DFT code", "energy_above_hull_meV_per_atom": 0, "magnetic_order_without_4f_moments": "none"}, "notes_on_the_results": {"notes": ["Another cut of this face gives 0.77 J/m²."]}, "run_times": {"this_property": ["The learned potential PET-OMat, first guess at the structure, which DFT may not use (16 atoms): 8 s on 4 vCPUs (Intel Xeon).", "The learned potential PET-OMat, screening and relaxations of candidate slabs, 3 runs (at most 112 atoms): from 51 s (1 face) to 5.4 min (12 faces) on 16 vCPUs (AMD EPYC), summing to 7.4 min.", "Our DFT code, r²SCAN relaxation in a fixed cell, 5 runs (cell with vacuum): from 38 s (16 atoms, 36 k-points, 6 steps) to 2.1 min (32 atoms, 24 k-points, 7 steps) on 16 vCPUs (Intel Xeon), summing to 8.0 min.", "Our DFT code, r²SCAN single point, 8 runs: from 32 s (16 atoms, 567 k-points) to 2.1 min (32 atoms, 45 k-points, cell with vacuum) on 16 vCPUs (Intel Xeon), summing to 9.8 min.", "Together these used 6.7 vCPU-hours.", "These runs were for 5 cuts of its faces together."]}}